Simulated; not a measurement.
{"formula": "Mo3Ga", "space_group": "Pm-3n", "property": "relaxed structure and ground state", "method": {"name": "r²SCAN-L", "program": "VASP 6.6.1", "in_general": "The crystal is relaxed with density functional theory in VASP, a plane-wave PAW code, using r²SCAN-L, a meta-GGA functional that takes the density's Laplacian in place of the orbitals' kinetic energy, with spin. DFT starts from a learned potential's guess (PET-MAD or PET-OMat) where that lies near the starting structure, and from the starting structure too where the guess goes far. A few collinear magnetic orders are tried wherever a moment survives, and the relaxation keeps the starting symmetry unless such an order lowers it. All this is at 0 K, for perfectly ordered crystals, without zero-point energy, spin–orbit coupling, a Hubbard U or long-range dispersion forces. VASP gives the energies, forces and stresses, and our own optimiser moves the atoms and the cell, with the stress corrected for the finite cutoff. With moments it converges badly in VASP at these settings. In our tests on 16 small magnets a tenth of its runs failed, and only four crystals had a result after four or more hours on 16 CPUs. Four elements that it doesn't take here converged in it to energies that seem too low by over 0.1 eV per atom, and a compound could do the same.", "caveats": ["In our tests this functional took one or more elements, which it isn't run on, to energies that seem too low by over 0.1 eV per atom. A compound could do the same."]}, "values": {"volume_Å3_per_atom": 15.22, "density_g_per_cm3": 9.75, "formation_energy_eV_per_atom": -0.156, "band_gap_eV": 0.0, "magnetic_order": "none"}, "structure": {"cell": {"a": 4.957}, "sites": [["Mo", "6c", 0.25, 0, 0.5], ["Ga", "2a", 0, 0, 0]], "relaxed_in": "r²SCAN-L", "starting_structure": "a measured one from the Crystallography Open Database", "before_relaxation": {"space_group": "Pm-3n", "cell": {"a": 4.945}, "sites": [["Mo", "6c", 0.25, 0, 0.5], ["Ga", "2a", 0, 0, 0]]}}, "measured": ["Measured at 300 K: a = 4.945 Å (Routledge et al., Chemistry of Materials, 2021; COD 4003990). The relaxed volume is 0.7% larger."], "notes_on_the_results": {"notes": ["Relaxed Mo₃Ga: space group Pm-3n, 8 atoms in the primitive cell, 15.22 Å³ per atom, 9.75 g/cm³", "Neighbours: Mo has 10 Mo (2 at 2.48 and 8 at 3.04 Å) and 4 Ga at 2.77 Å. Ga has 12 Mo at 2.77 Å [icosahedron].", "Formation energy: −0.156 eV per atom, from bcc Mo (space group Im-3m) and α-Ga (space group Cmce).", "Magnetism: no moments. No lower state came from starting with parallel spins.", "Band gap (r²SCAN-L): none, so it is a metal. The density of states at the Fermi level, averaged over about 0.1 eV, is 0.48 per eV per atom."]}, "run_times": {"this_calculation": ["VASP, r²SCAN-L single point, 4 runs (8 atoms): from 1.9 min (256 k-points, light settings) to 3.2 min (256 k-points, spin-polarised, light settings) on 4 vCPUs, summing to 10 min.", "The learned potential PET-OMat, finite-difference Hessian to precondition DFT's relaxation (8 atoms): 8 s on 4 vCPUs (Intel Xeon).", "VASP, r²SCAN-L relaxation (8 atoms, 256 k-points, 3 steps): 2.5 min on 16 vCPUs (AMD EPYC).", "VASP, r²SCAN-L single point with band energies (8 atoms, 500 k-points, bands at 44 k-points): 2.2 min on 16 vCPUs (Intel Xeon).", "Together these used 2.0 vCPU-hours."]}}